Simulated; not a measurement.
{"formula": "CaYCu10", "space_group": "Pmmm", "property": "plasma frequency and Fermi velocity", "method": {"name": "r²SCAN", "program": "The DFT code and BoltzTraP2 26.3.1", "known_error": "In our tests on 28 metals, its plasma frequencies missed the measured ones by 13% in the median and were mostly too high, most of all in the magnets Fe and FeSn, at 1.7 and 2.6 times the measured."}, "notes": ["BoltzTraP2 interpolated the bands from 9823 irreducible k-points. The sums over the Fermi surface are at 300 K, without spin–orbit coupling. The plasma frequency is Drude's, unscreened. All electrons are taken to have one mean free path λ, which isn't calculated. Correlations that make electrons heavier are left out."], "structure": {"cell": {"a": 4.011, "b": 5.029, "c": 8.702}, "sites": [["Ca", "1a", 0, 0, 0], ["Y", "1g", 0, 0.5, 0.5], ["Cu", "1d", 0.5, 0, 0.5], ["Cu", "1f", 0.5, 0.5, 0], ["Cu", "2q", 0, 0, 0.3343], ["Cu", "2r", 0, 0.5, 0.1673], ["Cu", "4v", 0.5, 0.2533, 0.2538]], "relaxed_in": "r²SCAN", "starting_structure": "a calculated one from the Alexandria database"}, "values": {"plasma_frequency_eV": 5.51, "rms_fermi_velocity_1e5_m_per_s": 5.95, "resistivity_times_mean_free_path_1e-16_ohm_m2": 10.9, "lowest_plasma_frequency_eV": 4.08, "highest_plasma_frequency_eV": 7.16, "resistivity_times_mean_free_path_along_best_axis_1e-16_ohm_m2": 7.0, "resistivity_times_mean_free_path_along_worst_axis_1e-16_ohm_m2": 16.8}, "ground_state": {"method": "r²SCAN", "program": "dft", "energy_above_hull_meV_per_atom": 2, "magnetic_order": "none"}, "notes_on_the_results": {"notes": ["The plasma frequency is 7.16 eV along a, 4.79 along c and 4.08 along b, with a root mean square of 5.51. On their own k-mesh, these sums have 0.48 states per eV and atom at the Fermi level.", "The resistivity times λ is 7.00 × 10⁻¹⁶ Ω m² along a, 13.5 along c and 16.8 along b, with a harmonic mean of 10.9."]}, "run_times": {"this_property": ["r²SCAN single point with band energies, 30 runs (12 atoms, 252 k-points): from 10 s (bands at 90 k-points) to 34 s (bands at 702 k-points) on 16 vCPUs, summing to 12 min.", "BoltzTraP2, band interpolation and Boltzmann transport, 4 runs (12 atoms, 8 bands): from 6 s (90 irreducible k-points) to 15 s (1,350 irreducible k-points) on 4 vCPUs (AMD EPYC), summing to 37 s.", "BoltzTraP2, band interpolation and Boltzmann transport, 2 runs (12 atoms, 8 bands): 43 s (3,568 irreducible k-points) and 7.0 min (9,823 irreducible k-points) on 32 vCPUs (AMD EPYC).", "Together these used 7.3 vCPU-hours."]}}